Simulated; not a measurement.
{"formula": "K2ScUTe4", "space_group": "P2/m", "property": "magnetic ordering temperature, exchange couplings and magnons", "method": {"name": "r²SCAN+rVV10 fit to collinear orders' energies, with a classical Monte Carlo", "program": "The DFT code and UppASD 6.0.2", "known_error": "Our tests had too few crystals with such spins to give its error."}, "notes": ["The couplings are from the energies of collinear orders, with the relaxed crystal held. 16 runs were made, in cells of up to 32 atoms. The k-meshes have 18 to 48 points.", "The Curie–Weiss temperature is much rougher than an ordering temperature, and can have the wrong sign where couplings compete.", "With the same couplings, quantum spins S would have mean-field and Curie–Weiss temperatures (S + 1)/S times as large as these classical ones.", "The remaining notes are on the crystal's structure and ground state.", "A partly filled 5f shell has several states in r²SCAN, and a calculation can end in one that is up to 0.1 eV per atom above the lowest, with another gap and another ranking of the magnetic orders.", "The ground state's moments on uranium are the spins alone, without the orbital moments that spin–orbit coupling brings. The real moments on uranium, and their order, may be quite different, or they may vanish.", "With spin–orbit coupling a gap in r²SCAN+rVV10 is usually too narrow, so it needn't be nearer the real one than the gap without.", "r²SCAN+rVV10 can choose the wrong magnetic order, or give one to a crystal that really has none."], "caution": "Some of these results are doubtful; see the notes after them.", "structure": {"cell": {"a": 7.707, "b": 4.432, "c": 8.486, "beta": 107.44}, "sites": [["K", "1a", 0, 0, 0], ["K", "1e", 0.5, 0.5, 0], ["Sc", "1f", 0, 0.5, 0.5], ["U", "1g", 0.5, 0, 0.5], ["Te", "2m", 0.2195, 0, 0.7044], ["Te", "2n", 0.2455, 0.5, 0.2868]], "relaxed_in": "r²SCAN+rVV10", "starting_structure": "a calculated one from the Alexandria database"}, "values": {"neel_temperature_K": null}, "ground_state": {"method": "r²SCAN+rVV10", "program": "dft", "energy_above_hull_meV_per_atom": 17, "magnetic_order": "antiferromagnetic"}, "notes_on_the_results": {"notes": ["The fit is too poor for any of the figures below to be given as a value. Such a misfit comes from couplings of more than two spins, from orbitals that are filled differently in different orders, or from longer couplings than could be fitted.", "They are fitted to E = −Σ J e·e over pairs of unit vectors, so a positive J favours parallel spins. There are 5 couplings, out to 8.9 Å, which take in those of longer bonds. Of the couplings, 4 are too small to tell from none, and taken as none. The fit misses the energies by 2.3 meV per spin, where those energies span 8.7 meV per spin. The spins are U 3.0 μB, by the orders' net moments. Spin–orbit coupling is left out, and the functional describes the f moments of U badly, so what follows may be far from the truth.", "The chief couplings in meV, each with the first atom's number of such neighbours: U–U +2.65 (2 at 4.43 Å).", "All of one atom's couplings add up to: U +5.29 meV.", "In the model this order is stable against every small turn, so no spiral, canting or other order lies lower.", "In a classical Monte Carlo (UppASD) it orders at 0.41 K, against 20 K in mean field. Its couplings of over a twentieth of the strongest join the spins only into chains. The Monte Carlo's figure then rests on what little holds the order together, and on the shape of the sample that was simulated, so it isn't given as a value. Whether and where the real crystal orders would also depend on quantum fluctuations and on the anisotropy, which is left out. The Curie–Weiss temperature is +20 K.", "Magnons, by UppASD's linear spin-wave theory without anisotropy: their band is 7.1 meV wide, and a softer mode lies below the long waves, so no speed is given for them.", "The remaining notes are on the crystal's structure and ground state.", "In r²SCAN+rVV10, a gap as narrow as this crystal's is often half the real one, or less."]}, "run_times": {"this_property": ["r²SCAN+rVV10 single point, 16 runs (spin-polarised): from 1.9 min (16 atoms, 36 k-points) to 37 min (32 atoms, 18 k-points) on 16 vCPUs, summing to 2.9 h.", "UppASD, classical Heisenberg Monte Carlo temperature scan with the model's ground state and spin waves (2 spins and 2 couplings per cell, supercells of some thousands of spins): 31 s on 16 vCPUs (AMD EPYC).", "Together these used 46 vCPU-hours."]}}